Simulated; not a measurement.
{"formula": "C14H14F6N2O6S2", "space_group": "P-1", "property": "refractive index and optical absorption", "method": {"name": "r²SCAN+rVV10 by independent particles, moved to HSE06's gap, without excitons, local fields, phonons or spin–orbit coupling", "program": "dft", "known_error": "In our tests on three crystals of molecules or rare-gas atoms the refractive index was 6 to 9% too high, partly because their relaxed cells are denser than the measured ones."}, "notes": ["Local fields, which are strong in a molecule or a molecular ion, would lower the index most along its bonds, and can halve the birefringence, though they hardly changed a carbonate's.", "The onsets rest on HSE06's gap, which is too narrow in such crystals, and leave out excitons, which lower a real edge and so take back much of that error, or reverse it. In our two tests, that gap lay 0.3 and 0.4 eV above the measured edge of absorption.", "Coordinates of k are in the reciprocal axes of the conventional cell.", "The remaining notes are on the crystal's structure and ground state.", "In a crystal of molecules, the gap in r²SCAN+rVV10 was typically 35 to 45% narrower than by G₀W₀ in our tests."], "caution": "Some of these results are doubtful; see the notes after them.", "structure": {"cell": {"a": 6.672, "b": 7.996, "c": 8.687, "alpha": 78.92, "beta": 90.64, "gamma": 78.21}, "sites": [["C", "2i", 0.0066, 0.0651, 0.2789], ["C", "2i", 0.0665, 0.9504, 0.5693], ["C", "2i", 0.1235, 0.845, 0.8467], ["C", "2i", 0.1229, 0.3907, 0.7513], ["C", "2i", 0.2692, 0.8706, 0.5523], ["C", "2i", 0.3957, 0.7809, 0.6821], ["C", "2i", 0.3872, 0.3063, 0.3257], ["H", "2i", 0.0773, 0.8296, 0.9665], ["H", "2i", 0.1615, 0.0078, 0.2548], ["H", "2i", 0.3363, 0.8765, 0.4392], ["H", "2i", 0.2949, 0.2857, 0.2294], ["H", "2i", 0.3286, 0.2575, 0.4382], ["H", "2i", 0.4103, 0.7099, 0.924], ["H", "2i", 0.3756, 0.4469, 0.3121], ["O", "2i", 0.274, 0.1339, 0.9815], ["O", "2i", 0.4283, 0.1398, 0.7255], ["O", "2i", 0.4816, 0.3483, 0.8869], ["N", "2i", 0.3172, 0.7712, 0.8245], ["S", "2i", 0.3527, 0.2332, 0.8472], ["F", "2i", -0.016, 0.3088, 0.7042], ["F", "2i", 0.0343, 0.4876, 0.8516], ["F", "2i", 0.1707, 0.4979, 0.6253]], "relaxed_in": "r²SCAN+rVV10", "starting_structure": "a measured one from the Crystallography Open Database"}, "values": {"refractive_index_at_long_wavelengths": 1.65, "electronic_permittivity": 2.73, "refractive_index_at_589_nm": 1.68, "refractive_index_at_589_nm_by_polarisation": {"at 17° from b": 1.51, "at 38° from c": 1.74, "at 51° from a": 1.79}, "birefringence_at_long_wavelengths": 0.249, "birefringence_at_589_nm": 0.289, "abbe_number": 26, "onset_of_direct_absorption_at_1_per_μm_eV": 4.05, "onset_above_band_gap_eV": 0.06, "onset_of_direct_absorption_at_10_per_μm_eV": 4.63, "direct_absorption_at_589_nm_per_μm": 0, "efficiency_of_an_ideal_solar_cell_0.5_μm_thick_by_direct_absorption_percent": 0.0}, "ground_state": {"method": "r²SCAN+rVV10", "program": "dft", "energy_above_hull_meV_per_atom": 247, "magnetic_order": "none"}, "notes_on_the_results": {"notes": ["Every transition is moved up by 1.04 eV, which makes the least direct gap 4.01 eV, as in HSE06. The band gap in HSE06 is 3.99 eV, and without phonons nothing is absorbed between the two.", "The transition across r²SCAN+rVV10's least direct gap, at the zone-boundary point k = (0.5, 0, −0.5), is forbidden or nearly so: its Kane energy 2|p|²/m is under 0.01 eV. The first transition at that point whose mean Kane energy is 1 eV or more lies 0.80 eV higher.", "Some polarisation reaches 1 per μm at 4.03 eV, but from 4.24 to 4.49 eV none does, and only at 5.41 eV do they all. The first polarisation lies at 28° from a and the last at 16° from b, 87° apart. In between, the strongest absorption falls back to 0.00 per μm, at 4.36 eV.", "Up to 11 eV, the mean ε₂, smoothed by 0.1 eV, has 7 peaks, of which the lowest in energy and the most prominent are 0.38 at 4.1 eV, 4.3 at 4.9 eV, 1.5 at 7.0 eV and 1.0 at 8.4 eV.", "The mean indices, the absorption, its onsets and the efficiency are from n and k averaged over the three principal polarisations, whose permittivities are the eigenvalues of the complex tensor. The electronic permittivity is the mean of those eigenvalues in the static limit, and so needn't be the mean index squared.", "A weaker band lies below the main absorption, and the onset at 1 per μm may be either's.", "The remaining notes are on the crystal's structure and ground state.", "Its volume ends 7% smaller than in the measured structure from which it began. The calculation leaves out thermal and zero-point expansion."]}, "run_times": {"this_property": ["HSE06 single point with band energies (44 atoms, 24 k-points, bands at 4 k-points): 21 s on 32 vCPUs (AMD EPYC).", "r²SCAN+rVV10 single point with independent-particle optics (44 atoms, 48 k-points, 24-point k-mesh for the optics, 193 bands, k·p interpolation between the k-points): 37 s on 16 vCPUs (AMD EPYC).", "r²SCAN+rVV10 single point with independent-particle optics (44 atoms, 48 k-points, 1 k-point for the optics, 62 empty bands): 39 s on 16 vCPUs (Intel Xeon).", "Together these used 31 vCPU-minutes."]}}